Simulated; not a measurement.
{"formula": "Ba2MgB2S6", "space_group": "R-3m", "property": "effective masses", "method": {"name": "r²SCAN without spin–orbit coupling or phonons, as the bare bands' conductivity masses, averaged over each edge's carriers at 300 K", "program": "The DFT code and BoltzTraP2 26.3.1", "known_error": "In our tests against HSE06 with spin–orbit coupling, r²SCAN's mean masses were 8% off for the electrons of 12 semiconductors and 13% off for the holes of nine, which were mostly too light."}, "notes": ["A carrier's mass is the harmonic mean over directions.", "The distance to the next band is the least at one k-point, among the states within 0.1 eV of the edge."], "structure": {"cell": {"a": 6.543, "c": 20.086}, "sites": [["Ba", "6c", 0, 0, 0.2274], ["Mg", "3a", 0, 0, 0], ["B", "6c", 0, 0, 0.4139], ["S", "18h", 0.1603, 0.8397, 0.5828]], "relaxed_in": "r²SCAN", "starting_structure": "a calculated one from the Open Quantum Materials Database"}, "values": {"electron_mass_mₑ": 0.45, "electron_masses_by_direction_mₑ": {"in the ab plane": 0.42, "along c": 0.55}, "electron_density_of_states_mass_mₑ": 0.45, "effective_density_of_conduction_states_at_300_K_per_cm3": 7.5e+18, "conduction_bottom_at": "Γ", "distance_to_the_next_conduction_band_eV": 1.24, "hole_mass_mₑ": 0.58, "hole_masses_by_direction_mₑ": {"in the ab plane": 0.42, "along c": 2.7}, "hole_density_of_states_mass_mₑ": 0.75, "effective_density_of_valence_states_at_300_K_per_cm3": 1.6e+19, "valence_top_at": "Γ", "distance_to_the_next_valence_band_eV": 0.35}, "ground_state": {"method": "r²SCAN", "program": "dft", "energy_above_hull_meV_per_atom": 73, "magnetic_order": "none"}, "notes_on_the_results": {"notes": ["The remaining notes are on the crystal's structure and ground state.", "At its size, the gap in r²SCAN is typically 20 to 40% too narrow, by our tests, and can be under half the real one."]}, "run_times": {"this_property": ["r²SCAN single point with band energies, 3 runs (11 atoms, 50 k-points): from 7 s (bands at 28 k-points) to 14 s (bands at 69 k-points) on 4 vCPUs (AMD EPYC), summing to 35 s.", "r²SCAN single point with band energies, 3 runs (11 atoms, 50 k-points): from 7 s (bands at 115 k-points) to 10 s (bands at 320 k-points) on 16 vCPUs (AMD EPYC), summing to 26 s.", "BoltzTraP2, band interpolation and Boltzmann transport (11 atoms, 3 bands, 251 irreducible k-points): 11 s on 4 vCPUs (Intel Xeon).", "Together these used 10 vCPU-minutes."]}}